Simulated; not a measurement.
{"formula": "CsBi2", "space_group": "Fd-3m", "property": "sound speeds, the Debye temperature, and rough estimates of the thermal conductivity", "method": {"name": "Christoffel's equation for sound, starting from the crystal as relaxed in r²SCAN+D3", "program": "dft", "run_in": "r²SCAN+D3", "by_quantity": ["Debye temperature, longitudinal speed of sound, transverse speed of sound: r²SCAN+D3, from the elastic constants"], "in_general": "The elastic constants, from strained cells in the ground state's own method, give the speeds and the Debye temperature. Cahill's model gives the conductivity of a glass, and Slack's formula a rough one for the crystal, with no scattering calculated and the anharmonicity guessed from Poisson's ratio. In our test on 51 measured crystals, with r²SCAN's elastic constants, Slack's was typically off by a factor of 2.6, either way. The ground state's own program gives the stresses. Our own scripts fit the elastic constants to them, and apply the published formulas."}, "structure": {"origin_choice": 2, "cell": {"a": 9.698}, "sites": [["Cs", "8a", 0.125, 0.125, 0.125], ["Bi", "16d", 0.5, 0.5, 0.5]], "relaxed_in": "r²SCAN+D3", "starting_structure": "a calculated one from the Materials Project"}, "values": {"longitudinal_sound_speed_of_a_polycrystal_in_km/s": 2.44, "shear_sound_speed_of_a_polycrystal_in_km/s": 1.22, "Debye_mean_of_the_sound_speeds_in_km/s": 1.36, "highest_sound_speed_in_any_direction_in_km/s": 2.53, "lowest_sound_speed_in_any_direction_in_km/s": 1.14, "acoustic_impedance_of_a_polycrystal_in_MRayl": 19.6, "Debye_temperature_from_the_elastic_constants_in_K": 121, "least_lattice_thermal_conductivity_at_300_K_by_Cahill's_model_in_W/(m_K)": 0.24, "lattice_thermal_conductivity_at_300_K_by_Slack's_formula_in_W/(m_K)": null}, "notes_on_the_results": {"notes": ["Sound, from the elastic constants by the DFT code's r²SCAN+D3: in a polycrystal 2.44 km/s lengthwise and 1.22 in shear, from a bulk modulus of 31.9 GPa, a shear modulus of 11.9 GPa and a density of 8.02 g/cm³. Its acoustic impedance is 19.6 MRayl.", "The three waves' speeds in km/s are 2.53, 1.14 and 1.14 along a. Over all directions they range from 1.14 to 2.53.", "Debye temperature: 121 K, from a mean speed of 1.36 km/s, which is over the single crystal's directions and weights the slowest waves most.", "Cahill's model gives 0.24 W/(m K) at 300 K for the conductivity that its lattice would have as a glass, which is roughly the least that it could have.", "In r²SCAN+D3 it is a metal, whose electrons carry and scatter heat, so Slack's estimate is left out."]}, "run_times": {"this_calculation": ["r²SCAN+D3 relaxation in a fixed cell for the elastic constants, 2 runs (6 atoms, 10×10×10 k-mesh, 3 steps): 22 s each on 16 vCPUs (AMD EPYC)."]}}